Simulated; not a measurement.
{"formula": "Li5AgCl6", "space_group": "C2/m", "property": "relaxed structure and formation energy", "method": {"name": "r²SCAN", "program": "dft", "known_error": "On oxides and halides in our tests, it missed measured formation enthalpies by 0.07 eV per atom and volumes by 1% on average. Its competing phases and elements may have used any of our builds. Put on one zero, their energies agreed within 0.13 meV per atom in nine of ten, but about one magnetic run in fifty ended in another state."}, "notes": ["A learned potential took the relaxation's first steps, and DFT finished it. No distortion of lower symmetry was looked for, except any that an order of spins or orbitals brings, so the crystal may be unstable against one.", "The hull is built from a list of measured and predicted phases of these elements, in the same method. Most of those were relaxed by a learned potential and then loosely by DFT, which in a few left the potential's cell as it was.", "In our tests the cohesive energies of 22 transition metals missed by 0.4 eV per atom on average, and a compound carries its elements' errors in proportion.", "A label such as Li1 counts that element's sites, in the structure's order.", "The formation energy is relative to bcc Li, fcc Ag and Cl₂ molecules.", "Our list of phases has no other structure of this formula, so none was compared.", "r²SCAN puts Cu's and Ag's filled d levels too high, so such a compound's gap is typically 1 to 2 eV too narrow, and can close."], "values": {"formation_energy_eV_per_atom": -1.818, "energy_above_hull_meV_per_atom": 15, "cohesive_energy_eV_per_atom": 3.36, "band_gap_eV": 4.35, "gap_is_direct": false, "least_direct_gap_eV": 4.56, "density_g_per_cm3": 2.77, "volume_Å3_per_atom": 17.74, "magnetic_order": "none", "dimensions_of_bonding": 3, "is_polar": false, "nearest_neighbours_Å": {"Li–Cl": 2.48, "Ag–Cl": 2.71}, "neighbours": {"Li1": "6 Cl (2 at 2.48 and 4 at 2.63 Å) [LiCl₆ octahedron, angles 85 to 95°]", "Li2": "6 Cl (2 at 2.52, 2 at 2.59 and 2 at 2.64 Å) [LiCl₆ octahedron, angles 88 to 95°]", "Li3": "6 Cl (2 at 2.57, 2 at 2.58 and 2 at 2.63 Å) [LiCl₆ octahedron, angles 87 to 95°]", "Ag": "6 Cl (4 at 2.71 and 2 at 2.74 Å) [AgCl₆ octahedron]", "Cl1": "5 Li (1 at 2.48, 2 at 2.59 and 2 at 2.63 Å) and 1 Ag at 2.74 Å", "Cl2": "5 Li at 2.52 to 2.64 Å and 1 Ag at 2.71 Å"}, "shortest_distances_of_other_pairs_Å": {"Li–Li": 3.66, "Li–Ag": 3.67}, "lowest_mixture_of_other_formulas": [{"formula": "LiCl", "space_group": "Fm-3m", "share_of_atoms": 0.833, "formation_energy_eV_per_atom": -2.071, "structure_is_from": "the Materials Project"}, {"formula": "AgCl", "space_group": "Fm-3m", "share_of_atoms": 0.167, "formation_energy_eV_per_atom": -0.642, "structure_is_from": "the Materials Project"}], "energy_above_that_mixture_meV_per_atom": 15}, "structure": {"cell": {"a": 6.397, "b": 11.073, "c": 6.383, "beta": 109.64}, "sites": [["Li", "2a", 0, 0, 0], ["Li", "4g", 0, 0.3348, 0], ["Li", "4h", 0, 0.1684, 0.5], ["Ag", "2d", 0, 0.5, 0.5], ["Cl", "4i", 0.2393, 0, 0.7639], ["Cl", "8j", 0.2395, 0.1745, 0.2453]], "relaxed_in": "r²SCAN", "before_relaxation": {"source": "a calculated one from the Alexandria database", "space_group": "C2/m", "cell": {"a": 6.467, "b": 11.139, "c": 6.452, "beta": 110.17}, "sites": [["Li", "2a", 0, 0, 0], ["Li", "4g", 0, 0.3365, 0], ["Li", "4h", 0, 0.1684, 0.5], ["Ag", "2d", 0, 0.5, 0.5], ["Cl", "4i", 0.2375, 0, 0.766], ["Cl", "8j", 0.24, 0.1746, 0.2458]]}}, "notes_on_the_results": {"notes": ["Through their 6 Cl, Li1 and Li2 each share edges with 10 Li and 2 Ag, and corners with 4 Li (Li–Cl–Li 174 to 176°) and 2 Ag. Through its 6 Cl, Li3 shares edges with 9 Li and 3 Ag, and corners with 6 Li (Li–Cl–Li 174 to 176°). Through its 6 Cl, Ag shares edges with 12 Li, and corners with 6 Li.", "The relaxed crystal is itself among the listed phases, one from Alexandria.", "No moments survive from a start with parallel spins.", "The band gap is indirect, from the zone-boundary point k = (0, 1, 0) to Γ. The least direct gap lies at Γ. Here k is in the reciprocal axes of the conventional cell."]}, "run_times": {"relaxation_and_ground_state": ["The learned potential PET-MAD, first guess at the structure, which DFT may not use (12 atoms): 13 s on 4 vCPUs (AMD EPYC).", "r²SCAN single point, 2 runs (12 atoms): 13 s (36 k-points, spin-polarised) and 19 s (192 k-points) on 4 vCPUs (Intel Xeon).", "r²SCAN relaxation (12 atoms, 36 k-points, 5 steps): 12 s on 4 vCPUs (Intel Xeon).", "r²SCAN single point with band energies (12 atoms, 36 k-points, bands at 118 k-points): 8 s on 16 vCPUs (Intel Xeon).", "r²SCAN single point with band energies (12 atoms, 36 k-points, bands at 20 k-points): 16 s on 4 vCPUs (Intel Xeon).", "Together these used 7.0 vCPU-minutes."]}}